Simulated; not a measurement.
{"step": "cyclo[C(CH3)(SiCl3)CHCHCHCH]* → (MeCp)* + SiCl3*", "abbreviations": {"MeCp": "methylcyclopentadienyl, C6H7"}, "face": "PtSi(011)", "about": "Part of a network of reactions for the thermal atomic layer deposition of PtSi on itself. The slab was cut from the crystal at rev-vdW-DF2's lattice (a = 5.657, b = 3.626, c = 5.967 Å), and is 8.2 Å thick, with its lowest 50% of atoms held and Si outermost. In rev-vdW-DF2 it had the lowest surface energy of 37 endings of 9 low-index faces that aren't polar, each in its smallest cell, at chemical potentials midway between those of the film's equilibria with its two neighbouring solids. In rev-vdW-DF2's tests of this slab with Cl, CO and an adatom, a finer k-mesh than the energies' moved an energy of adsorption by up to 0.02 eV (1.4%), and more held layers by 0.11 eV (9.7%), where the percentages are of those energies' mean size.", "method": "Plane-wave PAW DFT in our DFT code. rev-vdW-DF2 made the structures and vibrations, from starts that learned potentials proposed, and r²SCAN+rVV10, optB88-vdW and RPBE are single points on those structures. optB88-vdW is close kin to rev-vdW-DF2, so their agreement shows little, and RPBE has no dispersion, so it binds large fragments too weakly. A star marks what is adsorbed. Each fragment is alone in its cell on a clean face, where a film that grows is crowded and rough. Energies are electronic, with no zero-point energy unless they say so. The slab is Pt48Si48, with its lowest 48 atoms held, in a cell of 1.58 nm² by 27.5 Å, with a dipole correction. Its k-mesh is 2×2 shifted for structures and 2×2 shifted for energies, which are extrapolated from a Gaussian smearing of 0.2 eV. Each energy had a search for lower electronic states. rev-vdW-DF2's also tested for a magnet, and the other methods have spin only where it found one. Wavenumbers are with the slab held still, so by the reduced mass the stretch of a bond to one of its atoms is too low, by up to about half where that atom is much the lighter. Reactants and products are each at their lowest found, and apart, from runs that aren't among those timed here. For a metal complex that any cycle doses, a whole silane, H2, O2, O3 and N2O, that is only among the forms in which it lands from the gas. Free molecules and solids were relaxed in rev-vdW-DF2 too, in cells and meshes of their own, and each method has one cutoff for them and the slab. Atoms count as bonded within 1.22 times the sum of their covalent radii plus 0.1 Å, and hollows of different stacking aren't told apart.", "search": "The learned potential PET-MAD began 18 scans and 40 guesses with the bonds half made, and refined the lowest, which it also tried at 24 other places. Another learned potential climbed from 32 copies of the lowest tops. DFT tried 2 of the lowest paths, and a lower one may exist. Moves between sites and conformers are taken to be faster than the step. One calculator jumped between all these structures, which is the likely cause of any warning on its trajectory's energy.", "known_errors": ["Against 15 barriers of small molecules on Ru, Rh, Ir and NiAl, derived from measurements (three are those of functionals that match molecular beams, one of them RPBE), the mean absolute error was 0.41 eV (46% of the mean size) in rev-vdW-DF2, 0.50 (55%) in r²SCAN+rVV10, 0.35 (39%) in optB88-vdW and 0.16 (18%) in RPBE. On average rev-vdW-DF2 put the 7 from the gas 0.56 eV (77%) too low, the 5 splittings on the surface 0.29 eV (31%) too low and the 3 recombinations 0.28 eV (22%) too high. In rev-vdW-DF2, 29 differences between them of over 0.2 eV (0.87 on average) were 58% off, and 86% had the right sign. So rev-vdW-DF2 missed our pass mark (0.2 eV and 25%, with differences under 50% off and 85% right in sign). RPBE met it. Trends between faces are barely tested. No measured case had a halogen, a precursor or a large ligand, or was on Mo or a silicide.", "A random 162 steps were searched again on PET-MAD alone, about three times as hard and from another seed. In rev-vdW-DF2 its top was over 0.1 eV lower (about 14% of a typical barrier) in 24, and that much higher in 11. Only 10 of the lower ones were converged saddles that lead to the products, and those were at most 0.5 eV lower.", "As a test of the program alone, VASP made r²SCAN+rVV10 single points on the same structures for 1099 steps of smaller fragments without spin. Its barriers differed from our DFT code's by a mean 0.004 eV (0.6% of their mean size), and by at most 0.03."], "outcome": "The top is a saddle that was converged on DFT's forces, with a negative curvature along its mode. DFT relaxations from its two sides gave the structures before and after it. Those could stop at 0.05 eV/Å, so either may be a shelf and no true minimum.", "top_above_the_reactants_eV": {"rev-vdW-DF2": 2.0, "r²SCAN+rVV10": 2.31, "optB88-vdW": 1.91, "RPBE": 1.87, "range": "0.44 eV, 22% of their mean size (0.40 eV without RPBE)"}, "top_above_the_free_molecule_eV": {"rev-vdW-DF2": 0.17, "r²SCAN+rVV10": 0.1, "optB88-vdW": 0.09, "RPBE": 1.5, "range": "1.41 eV, 303% of their mean size (0.08 eV without RPBE)", "signs": "agree"}, "reaction_energy_eV": {"rev-vdW-DF2": -0.6, "r²SCAN+rVV10": -0.66, "optB88-vdW": -0.6, "RPBE": -0.77, "range": "0.17 eV, 26% of their mean size (0.06 eV without RPBE)", "signs": "agree"}, "rates": {"about": "By transition-state theory, at kT/h over the highest in free energy of the top and the two sides, with no tunnelling, diffusion or count of equivalent paths. Where two fragments meet, a constant is per site, and is to be multiplied by both coverages. The adsorbate's atoms vibrate harmonically on a rigid slab, with imaginary modes and those under 50 cm⁻¹ raised to that, which understates the entropy of what is loosely bound.", "°C": [200, 300, 400], "forward": {"rev-vdW-DF2_zero_point_change_to_the_top_eV": -0.08, "rev-vdW-DF2_prefactor_over_the_top_at_300_°C_per_s": "1.0e+14", "log10_rate_constant_per_s": {"rev-vdW-DF2": [-6.5, -2.8, -0.3], "r²SCAN+rVV10": [-9.8, -5.6, -2.6], "optB88-vdW": [-5.6, -2.1, 0.4], "RPBE": [-5.1, -1.7, 0.7], "range": [4.7, 3.9, 3.3], "range_without_RPBE": [4.2, 3.5, 3.0]}}, "backward": {"rev-vdW-DF2_zero_point_change_to_the_top_eV": -0.04, "rev-vdW-DF2_prefactor_over_the_top_at_300_°C_per_s": "1.1e+13", "log10_rate_constant_per_s": {"rev-vdW-DF2": [-14.3, -9.5, -6.1], "r²SCAN+rVV10": [-18.3, -12.8, -8.9], "optB88-vdW": [-13.3, -8.7, -5.4], "RPBE": [-14.7, -9.8, -6.4], "range": [5.0, 4.1, 3.5], "range_without_RPBE": [5.0, 4.1, 3.5]}}, "from_the_gas": {"about": "Of an ideal gas that is trapped at every collision, and then either leaves or takes this step, on 15 sites a nm².", "collisions_per_site_and_s_at_10_Pa": [5500.0, 5000.0, 4600.0], "log10_chance_per_collision": {"rev-vdW-DF2": [-7.0, -6.6, -6.3], "r²SCAN+rVV10": [-6.2, -6.0, -5.8], "optB88-vdW": [-6.2, -5.9, -5.7], "RPBE": [-21.2, -18.3, -16.3], "range": [15.0, 12.4, 10.6], "range_without_RPBE": [0.8, 0.7, 0.6]}}}, "in_rev-vdW-DF2": {"apart": {"cyclo[C(CH3)(SiCl3)CHCHCHCH]*": "C to 1 Si (×2)", "(MeCp)*": "C to 1 Si (×2); C to 1 Pt", "SiCl3*": "Si to 1 Si"}, "along_the_path": {"before": {"eV_against_the_top_on_the_structures_mesh": -1.7, "parting_C5–Si6_Å": 1.9, "bonded": "C to 1 Si (×2)"}, "top": {"eV_against_the_top_on_the_structures_mesh": 0.0, "parting_C5–Si6_Å": 2.67, "bonded": "Cl to 1 Si; C to 1 Si (×2)"}, "after": {"eV_against_the_top_on_the_structures_mesh": -1.11, "parting_C5–Si6_Å": 5.72, "bonded": "Cl to 1 Si; C to 1 Si"}}, "at_the_top": {"bonds_to_the_slab_Å": {"Cl7–Si(s)": [2.22], "C14–Si(s)": [2.07], "C16–Si(s)": [1.94]}, "own_bonds_Å": {"C1–C5": 1.5, "Si6–Cl7": 2.59, "Si6–Cl8": 2.11, "Si6–Cl9": 2.1, "C5–C10": 1.43, "C10–C12": 1.37, "C12–C14": 1.46, "C5–C16": 1.53, "C14–C16": 1.56}, "bader_charge_e": -1.32, "bader_charges_e": {"C1": 0.01, "C5": -0.05, "Si6": 1.58, "Cl7": -0.67, "Cl8": -0.71, "Cl9": -0.71, "C10": -0.02, "C12": -0.01, "C14": -0.43, "C16": -0.6}, "work_function_eV": {"clean": 5.07, "with_it": 4.58}, "largest_move_of_a_slab_atom_Å": 0.26, "wavenumbers_cm-1": "156i 24 38 51 57 71 84 102 111 157 169 178 189 218 241 263 313 339 386 453 490 560 605 626 758 788 831 876 918 946 972 989 1025 1045 1083 1152 1198 1202 1255 1337 1372 1399 1415 1479 2850 2902 2965 2970 3034 3088 3108", "structure_Å": "C1 0.00 0.00 2.21; H2 0.91 0.17 1.60; H3 -0.66 -0.63 1.61; H4 0.32 -0.55 3.11; C5 -0.58 1.33 2.58; Si6 -2.72 0.08 3.57; Cl7 -2.93 -2.05 2.11; Cl8 -4.52 1.01 3.00; Cl9 -3.18 -0.88 5.38; C10 0.23 2.15 3.43; H11 0.89 1.76 4.20; C12 0.22 3.45 2.99; H13 0.83 4.25 3.40; C14 -0.63 3.63 1.82; H15 -1.28 4.52 1.86; C16 -1.41 2.28 1.72; H17 -2.37 2.49 2.22; Si(s) -3.18 -1.75 -0.08; Si(s) 0.28 4.05 0.01; Si(s) -1.87 1.71 -0.08"}}, "notes": ["cyclo[C(CH3)(SiCl3)CHCHCHCH]* is taken as it lands from the gas, with no full bond from its Si to the slab. A form with one may be much lower, and may be the one in which it lands on another face.", "Past the top further bonds part, to give (MeCp)* + SiCl2* + Cl*, so the path doesn't end at the equation's products, and any backward rate follows only from detailed balance."], "run_times": ["a search for a fragment's poses with the learned potential PET-MAD (113 atoms): 1,506 s on 16 vCPUs (Intel Xeon).", "a search for a step's saddles with the learned potential PET-MAD (113 atoms): 4,945 s on 16 vCPUs (Intel Xeon).", "rev-vdW-DF2 search for a saddle and its ends in our DFT code, with the learned potential PET-MAD choosing the steps (113 atoms): 9,229 s on 16 vCPUs (Intel Xeon).", "rev-vdW-DF2 relaxation of a slab in our DFT code (96 atoms): 43 s on 16 vCPUs (AMD EPYC).", "rev-vdW-DF2 single point on a slab in our DFT code, with a search for lower electronic states, 3 runs (96 to 113 atoms): 36 to 480 s each on 16 vCPUs (AMD EPYC, Intel Xeon).", "r²SCAN+rVV10 single point on a slab in our DFT code, with a search for lower electronic states, 2 runs (96 to 113 atoms): 139 to 1,097 s each on 16 vCPUs (AMD EPYC, Intel Xeon).", "optB88-vdW single point on a slab in our DFT code, with a search for lower electronic states, 2 runs (96 to 113 atoms): 39 to 53 s each on 16 vCPUs (AMD EPYC).", "RPBE single point on a slab in our DFT code, with a search for lower electronic states, 2 runs (96 to 113 atoms): 25 to 102 s each on 16 vCPUs (AMD EPYC, Intel Xeon).", "searches for saddles and their ends with a learned potential, and not DFT (113 atoms): 46 s on one shared H100.", "rev-vdW-DF2 force constants of an adsorbate by finite differences in our DFT code, 3 runs (113 atoms): 1,122 to 1,535 s each on 16 vCPUs (AMD EPYC, Intel Xeon)."]}